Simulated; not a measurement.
{"formula": "CsK2Sb", "space_group": "Fm-3m", "property": "lattice thermal conductivity", "of": {"temperature_K": 600}, "method": {"name": "the phonons' Boltzmann equation with three-phonon, four-phonon and isotope scattering, and wave-like tunnelling between branches, on forces from r²SCAN+rVV10", "program": "The DFT code, phono3py 4.13 and FourPhonon 1.3, with our own scripts for the force constants", "known_error": "In our tests near 300 K, some in PBEsol, crystals that were too anharmonic for this method or had imaginary modes came out at 0.3 to 4 times the measured value."}, "notes": ["The crystal is taken as perfectly ordered, and any mixing of its elements on one kind of site, as in a solid solution, would usually lower the conductivity, and greatly if their masses differ widely.", "Wavevectors q are in the reciprocal axes of the conventional cell.", "The values leave out spin–orbit coupling.", "The remaining notes are on the crystal's structure and ground state.", "The gap in r²SCAN+rVV10 is typically 20 to 30% too narrow, by our tests.", "With spin–orbit coupling a gap in r²SCAN+rVV10 is usually too narrow, so it needn't be nearer the real one than the gap without."], "caution": "Some of these results are doubtful; see the notes after them.", "structure": {"cell": {"a": 8.547}, "sites": [["Cs", "4a", 0, 0, 0], ["K", "8c", 0.25, 0.25, 0.25], ["Sb", "4b", 0.5, 0.5, 0.5]], "relaxed_in": "r²SCAN+rVV10", "starting_structure": "a calculated one from the Materials Project"}, "values": {"conductivity_W_per_m_K": null}, "ground_state": {"method": "r²SCAN+rVV10", "program": "dft", "energy_above_hull_meV_per_atom": 0, "magnetic_order": "none"}, "notes_on_the_results": {"notes": ["The conductivity isn't settled, since in displacements as large as thermal motion's at 600 K the cubic forces are 32.6% of the harmonic ones, and we trust force constants of the lattice at rest only up to 30%. The fitted force constants give no imaginary phonon.", "Its phonons' widths are on average 17.9% of their frequencies, counting none as over 100%, where we trust this perturbation theory only up to 8%. Without four-phonon scattering, whose calculated rates are unsure once they are so high, the mean width would be 10.6%. The solution itself came to 0.28 W/(m K), as a mean over directions. That and the figures below may be far off, and count as no values. In our tests, crystals that were too anharmonic mostly came out at 0.4 to 0.9 times their measured conductivities, but CuI at 4 times. The force constants were fitted to the forces in 72 randomly displaced supercells, with Born charges found by perturbation theory with r²SCAN.", "The heat capacity is 1.06 MJ/(m³ K). In displacements as large as classical thermal motion's, the cubic forces are 33% of the harmonic ones. The strongest bonds set that figure, which says little of a loosely held atom. Over all the modes, most of which carry little heat, the phonons' widths are on average 17.9% of their frequencies, and would be 10.6% without four-phonon scattering. Four-phonon collisions make 30% of the scattering of those that carry the heat.", "Half of the heat is carried by phonons below 26 cm⁻¹, and nine tenths below 105, in a spectrum that reaches 131. Half is carried by free paths of over 3.2 nm, in modes that hold 1.2% of the heat capacity. Half is carried by phonons that are faster than 1.4 km/s, and half by those that live longer than 1.9 ps. These medians follow whichever modes still carry the heat, so more scattering can raise them.", "By frequency, in steps of 20 cm⁻¹ from zero, the shares of the heat are 37, 25, 8, 10, 6 and 13%, with 1% above 120. By branch, counted from the lowest at each wavevector, the first 6 carry 20, 17, 27, 4, 7 and 4%, and the other 6 together 20%.", "These are the 8 modes with the largest shares of the heat on this mesh of 3,375 wavevectors, each with its number of equivalent wavevectors, its frequency, speed and lifetime, and their joint share: branch 3 at q = (1/15, 1/15, 1/15), ×8, 14 cm⁻¹, 3.0 km/s, 12 ps, 6.2%; branch 3 at q = (2/15, 0, 0), ×6, 14 cm⁻¹, 2.6 km/s, 16 ps, 4.6%; branch 1 at q = (1/15, 1/15, 1/15), ×8, 7 cm⁻¹, 1.6 km/s, 28 ps, 4.2%; branch 2 at q = (1/15, 1/15, 1/15), ×8, 7 cm⁻¹, 1.6 km/s, 28 ps, 4.2%; branch 3 at q = (1/5, 1/15, 1/15), ×24, 25 cm⁻¹, 2.7 km/s, 3.8 ps, 3.5%; branch 1 at q = (1/5, 1/15, 1/15), ×24, 14 cm⁻¹, 1.7 km/s, 8.0 ps, 2.8%; branch 3 at q = (2/15, 2/15, 0), ×12, 22 cm⁻¹, 2.8 km/s, 5.1 ps, 2.7%; branch 2 at q = (1/5, 1/15, 1/15), ×24, 16 cm⁻¹, 1.8 km/s, 5.8 ps, 2.2%. The modes nearest Γ also stand for the longer waves that the mesh misses, so their shares, and those of the lowest frequencies, depend on the mesh. The four-phonon rates are sampled at random, so the lifetime and share of a mode that is scattered mostly that way can be far off.", "It would be 35% higher without four-phonon scattering, the same with one isotope of each element, and the same by relaxation times. Tunnelling between modes gives 30% of it, or 0.08 W/(m K), which is left out of the shares of the heat above. Our own correction for the longest sound waves, which phono3py's mesh samples poorly, gives 8% of the conductivity. In grains of 100 nm, whose walls scatter every phonon, it is 0.26 W/(m K), or 93% as much. Of the heat in those grains, tunnelling aside, half is carried below 31 cm⁻¹ and nine tenths below 105, and the lowest three branches carry 61%. Tunnelling isn't calculated again for the mean values without four-phonon scattering, with one isotope of each element and in grains, but is held at 0.08 W/(m K).", "By the fitted force constants, the lowest optical mode at Γ is 55 cm⁻¹, with 55% of its kinetic energy on Cs and 43% on Sb; and the lowest mode of the waves that double the cell, at X, is 23 cm⁻¹, moving the atoms mostly across the wavevector, with 81% of its kinetic energy on Cs and 13% on K. Under 40 cm⁻¹ the fit can be off by tens of cm⁻¹, and can hide a weak instability.", "At 600 K its phonons are strongly damped. Heat then also shifts their frequencies, which is left out, and can change the value by a third or more.", "A separate calculation of its harmonic spectrum, by frozen waves, found no imaginary mode at its own wavevectors."]}, "run_times": {"this_property": ["Drawing of randomly displaced supercells: 1 s on 4 vCPUs (AMD EPYC).", "r²SCAN+rVV10 single point, 44 runs: from 10 s (28 atoms, 6 k-points) to 71 s (32 atoms, 24 k-points) on 16 vCPUs, summing to 11 min.", "r²SCAN+rVV10 single point, 32 runs: from 12 s (16 atoms, 9 k-points) to 24 s (24 atoms, 2×2×2 k-mesh) on 4 vCPUs (AMD EPYC), summing to 9.8 min.", "r²SCAN DFPT permittivity and Born charges with their ground state (4 atoms, 5×5×5 k-mesh, further k-points of its own for the field's response): 33 s on 4 vCPUs (AMD EPYC).", "phono3py and FourPhonon, phonon Boltzmann transport with three-phonon scattering and randomly sampled four-phonon processes, after a fit of force constants to given forces (4 atoms, 3,375 three-phonon q-points): 89 s on 16 vCPUs (Intel Xeon).", "Together these used 4.0 vCPU-hours."]}}